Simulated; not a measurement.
{"formula": "Ag3TaSe3S", "space_group": "R3m", "property": "spin–orbit splittings at the band edges", "method": {"name": "r²SCAN with spin–orbit coupling", "program": "dft", "known_error": "In our tests on 11 semiconductors with no atom heavier than tellurium, r²SCAN's split-off energies were typically 5% under the measured ones (in Carrier and Wei, arXiv:cond-mat/0403409), while its gaps are usually too narrow, and its spin splittings have had only one test against measurement (Sakano et al., arXiv:1205.3005)."}, "notes": ["The bands, and so the gap, were made self-consistent with spin–orbit coupling, with no atom moved.", "Coordinates of k are in the reciprocal axes of the conventional cell.", "The remaining notes are on the crystal's structure and ground state.", "r²SCAN+rVV10 puts Cu's and Ag's filled d levels too high, so such a compound's gap is typically 0.6 to 1.1 eV too narrow, and can close."], "structure": {"cell": {"a": 8.52, "c": 10.894}, "sites": [["Ag", "9b", 0.1667, 0.8333, 0], ["Ta", "3a", 0, 0, 0.1669], ["Se", "9b", 0.1588, 0.8412, 0.2408], ["S", "3a", 0, 0, 0.9541]], "relaxed_in": "r²SCAN+rVV10", "starting_structure": "a guess, made by putting other elements into another crystal's structure, and relaxing or resizing it with learned potentials"}, "values": {"r²SCAN_gap_without_the_coupling_eV": 1.91, "r²SCAN_gap_with_the_coupling_eV": 1.89, "valence_top_at": "zone-boundary point k = (0, 0, 1.5)", "conduction_bottom_at": "near k = (0.47, 0.04, 0.51)", "valence_spin_splitting_meV": 0, "valence_spin_splitting_coefficient_α_eV_Å": 0.13, "conduction_spin_splitting_meV": 15, "conduction_spin_splitting_coefficient_α_eV_Å": 0.24}, "ground_state": {"method": "r²SCAN+rVV10", "program": "dft", "energy_above_hull_meV_per_atom": 37, "magnetic_order": "none"}, "notes_on_the_results": {"notes": ["Without the coupling, the valence edge at the zone-boundary point k = (0, 0, 1.5) has three levels within 66 meV. With it, the second pair of levels there lies 81 meV lower than the first, and the third 87 meV lower. The closest fit to one threefold level has a split-off energy of 40 meV. That doesn't count as a value, since the fit misses one of the levels by 10.0 meV.", "Without the coupling, the conduction edge isn't a threefold level that lies clear of the other bands, so it gets no split-off energy.", "Spins at the valence edge: the band's two branches lie within 1 meV of each other. Near the zone-boundary point k = (0, 0, 1.5) they part by 2αk, with a linear coefficient α of 0.13 eV Å across [0 0 1] and next to nothing along it. The spins circle round the point at right angles to k, in Rashba's pattern. Their component along any one axis makes up at most 50% of their squared length, with each direction of k weighted by its splitting squared. Rashba's pattern makes up 100% of the spins' squared length, with the same weights.", "Spins at the conduction edge: the band's two branches lie 15 meV apart. The edge lies 0.033 Å⁻¹ from the zone-boundary point k = (0.5, 0, 0.5), where time reversal makes them meet, and 3.2 meV lower than the band there. Near that point they part by 2αk, with a linear coefficient α of 0.24 eV Å along [0 1 0], 0.16 roughly along [2 1 −2], and next to nothing at right angles to both. The spins turn the opposite way to k as k goes round the point, in Dresselhaus's pattern. Their component along any one axis makes up at most 69% of their squared length, with each direction of k weighted by its splitting squared. The points that are equivalent to it, or nearly, have other axes, and over them all the share is 51%. Rashba's pattern makes up 4% of the spins' squared length, with the same weights."]}, "run_times": {"this_property": ["r²SCAN single point, 2 runs (8 atoms): 9 s (54 k-points) and 14 s (196 k-points) on 4 vCPUs (AMD EPYC).", "r²SCAN single point with band energies, 2 runs (8 atoms, 54 k-points): 10 s (bands at 12 k-points) and 15 s (bands at 35 k-points) on 4 vCPUs (AMD EPYC).", "r²SCAN+SOC single point with band energies (8 atoms, 54 k-points, with a search for the band edges over many further k-points): 32 s on 16 vCPUs (AMD EPYC).", "Together these used 12 vCPU-minutes."]}}